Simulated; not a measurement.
{"formula": "KVMoF6", "space_group": "P312", "property": "relaxed structure and formation energy", "method": {"name": "r²SCAN+U (U = 1 eV on V and 2.7 eV on Mo)", "program": "dft", "known_error": "On oxides and halides with a U in our tests, it missed measured formation enthalpies by 0.03 eV per atom and volumes by 1% on average. Its competing phases and elements may have used any of our builds. Put on one zero, their energies agreed within 0.13 meV per atom in nine of ten, but about one magnetic run in fifty ended in another state."}, "notes": ["A learned potential took the relaxation's first steps, and DFT finished it. No distortion of lower symmetry was looked for, except any that an order of spins or orbitals brings, so the crystal may be unstable against one.", "The hull is built from a list of measured and predicted phases of these elements, in the same method. Most of those were relaxed by a learned potential and then loosely by DFT, which in a few left the potential's cell as it was.", "The energies of the metals with a U, and of O₂, F₂ and Cl₂, each have a shift that is fitted to measured formation enthalpies.", "In our tests on fluorides of Cr and Co, the method favoured the metal's higher valence by about 0.2 eV per metal atom, which bears on the energy above the hull.", "The formation energy is relative to bcc K, V's fitted energy, Mo's fitted energy and F₂'s fitted energy.", "Our list of phases has no other structure of this formula, so none was compared.", "The gap in r²SCAN+U may be too narrow, but a U on Mo or W can also open a gap in a crystal that is really a metal.", "r²SCAN+U can choose the wrong magnetic order, or give one to a crystal that really has none."], "caution": "Some of these results are doubtful; see the notes after them.", "values": {"formation_energy_eV_per_atom": -2.93, "energy_above_hull_meV_per_atom": 45, "band_gap_eV": 2.84, "gap_is_direct": false, "least_direct_gap_eV": 2.85, "density_g_per_cm3": 3.33, "volume_Å3_per_atom": 16.63, "magnetic_order": "ferrimagnetic", "kind_of_order_is_decided_in_this_method": true, "net_moment_μB_per_formula_unit": 0.0, "dimensions_of_bonding": 3, "is_polar": false, "nearest_neighbours_Å": {"Mo–F": 2.07, "V–F": 2.09, "K–F": 2.64}, "neighbours": {"K": "6 F at 2.64 Å [KF₆ octahedron, angles 81 to 100°]", "V": "6 F at 2.09 Å [VF₆ octahedron, angles 80 to 95°]", "Mo": "6 F at 2.07 Å [MoF₆ octahedron, angles 81 to 94°]", "F": "1 Mo at 2.07 Å, 1 V at 2.09 Å (Mo–F–V 99°) and 1 K at 2.64 Å"}, "shortest_distances_of_other_pairs_Å": {"V–Mo": 3.17}, "lowest_mixture_of_other_formulas": [{"formula": "KVF4", "space_group": "Pnma", "share_of_atoms": 0.667, "formation_energy_eV_per_atom": -3.221, "structure_is_from": "the Materials Project"}, {"formula": "MoF3", "space_group": "R-3c", "share_of_atoms": 0.296, "formation_energy_eV_per_atom": -2.795, "structure_is_from": "the Materials Project"}, {"formula": "Mo", "share_of_atoms": 0.037}], "energy_above_that_mixture_meV_per_atom": 45}, "structure": {"cell": {"a": 5.499, "c": 5.717}, "sites": [["K", "1a", 0, 0, 0], ["V", "1d", "1/3", "2/3", 0.5], ["Mo", "1f", "2/3", "1/3", 0.5], ["F", "6l", 0.3608, 0.0027, 0.3064]], "relaxed_in": "r²SCAN+U (U = 1 eV on V and 2.7 eV on Mo)", "before_relaxation": {"source": "a calculated one from the Alexandria database", "space_group": "P312", "cell": {"a": 5.696, "c": 5.628}, "sites": [["K", "1a", 0, 0, 0], ["V", "1d", "1/3", "2/3", 0.5], ["Mo", "1f", "2/3", "1/3", 0.5], ["F", "6l", 0.3657, 0.0035, 0.3044]]}}, "notes_on_the_results": {"notes": ["Through its 6 F, V shares edges with 3 Mo. Through its 6 F, Mo shares edges with 3 V. That count leaves out K.", "The lowest calculated mixture of competing phases rests on the fitted energy of Mo, with which that metal's compounds are usually off by 0.1 eV for each of its atoms, and seldom by over 0.3. Alloys and other metal-rich compounds of Mo are left out in r²SCAN+U, and one of them might lower the mixture.", "Occupations of the d shells' natural orbitals, out of 1 for each spin, with U = 2.7 eV on Mo and 1 eV on V: V, majority 0.99 × 3, 0.11 × 2 and minority 0.10 × 2, 0.03 × 3; Mo, majority 0.98 × 3, 0.23 × 2 and minority 0.20 × 2, 0.09 × 3.", "The band gap is indirect, from A to Γ. Both edges of the gap belong to the spin of the positive moments. The least direct gap within one spin lies at Γ."]}, "run_times": {"relaxation_and_ground_state": ["The learned potential PET-OMat, first guess at the structure, which DFT may not use (9 atoms): 7 s on 4 vCPUs (Intel Xeon).", "r²SCAN+U single point, 12 runs (spin-polarised): from 5 s (9 atoms, 4×4×4 k-mesh, light settings) to 52 s (9 atoms, 392 k-points) on 4 vCPUs, summing to 3.8 min.", "r²SCAN+U single point (18 atoms, 196 k-points, spin-polarised): 14 s on 16 vCPUs (AMD EPYC).", "r²SCAN+U relaxation, 2 runs (9 atoms, 4×4×4 k-mesh, spin-polarised): 14 s (7 steps) and 39 s (6 steps) on 4 vCPUs.", "r²SCAN+U relaxation (18 atoms, 32 k-points, spin-polarised, 6 steps): 13 s on 16 vCPUs (Intel Xeon).", "r²SCAN+U single point, 2 runs (9 atoms, 4×4×4 k-mesh, light settings): 7 to 31 s each on 4 vCPUs.", "r²SCAN+U single point with band energies, 2 runs (9 atoms, 392 k-points, spin-polarised): 11 s (bands at 68 k-points) and 12 s (bands at 24 k-points) on 16 vCPUs.", "Together these used 35 vCPU-minutes."]}}